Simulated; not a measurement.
{"formula": "SiC", "space_group": "R3m", "property": "Seebeck coefficient against doping and temperature", "of": {"carriers": "electrons"}, "method": {"name": "Boltzmann equation at a constant relaxation time, on HSE06's bands with spin–orbit coupling, as our own script fitted them to its levels and r²SCAN's", "program": "The DFT code and BoltzTraP2 26.3.1", "known_error": "In our only tests with gaps over 1 eV in r²SCAN, on three oxides and TiCoSb, whose gaps reach 2.2 eV, it fell short of all 14 measured coefficients, typically by a third. Our checks add no k-points between the lines that a note describes, so a value can occasionally be off by several times what they show, above all where many bands cross near an edge, as in a supercell."}, "notes": ["Each mass is that of one parabolic band with as many electrons and the same conductivity or Seebeck coefficient.", "The values without an axis are for grains of all orientations side by side.", "While one sign of carrier conducts, the coefficient depends on how the relaxation time changes with energy, and not on its length. The second set of values has scattering in proportion to the density of states, which in doped crystals missed measurements by more, nearly always falling short, and sometimes had the wrong sign.", "The highest power factor is sought among the dopings of 10¹⁷ to 10²¹ per cm³ that give the coefficient the carriers' own sign, and leave the Fermi level within 0.5 eV of the gap.", "Doping only moves the Fermi level in the static crystal's bands, which is crude at 10²¹ per cm³. Phonon drag and polarons are left out, and whether the crystal can be so doped or so heated isn't calculated.", "The remaining notes are on the crystal's structure and ground state.", "The gap in r²SCAN is typically 20 to 30% too narrow, by our tests."], "structure": {"cell": {"a": 3.078, "c": 83.093}, "sites": [["Si", "3a", 0, 0, 0], ["Si", "3a", 0, 0, 0.0606], ["Si", "3a", 0, 0, 0.1213], ["Si", "3a", 0, 0, 0.2424], ["Si", "3a", 0, 0, 0.3031], ["Si", "3a", 0, 0, 0.4243], ["Si", "3a", 0, 0, 0.5152], ["Si", "3a", 0, 0, 0.6061], ["Si", "3a", 0, 0, 0.697], ["Si", "3a", 0, 0, 0.8182], ["Si", "3a", 0, 0, 0.8788], ["C", "3a", 0, 0, 0.0227], ["C", "3a", 0, 0, 0.0833], ["C", "3a", 0, 0, 0.144], ["C", "3a", 0, 0, 0.2652], ["C", "3a", 0, 0, 0.3258], ["C", "3a", 0, 0, 0.4471], ["C", "3a", 0, 0, 0.538], ["C", "3a", 0, 0, 0.6289], ["C", "3a", 0, 0, 0.7198], ["C", "3a", 0, 0, 0.8409], ["C", "3a", 0, 0, 0.9016]], "relaxed_in": "r²SCAN", "starting_structure": "a calculated one from the Materials Project"}, "values": {"net_doping_per_cm3": [1e+18, 1e+19, 1e+20, 1e+21], "seebeck_coefficient_microvolt_per_K": {"300 K": [-508, -312, -135, -36], "600 K": [-602, -404, -214, -67], "900 K": [-655, -457, -263, -95]}, "seebeck_coefficient_with_scattering_by_density_of_states_microvolt_per_K": {"300 K": [-469, -274, -98, -30], "600 K": [-552, -355, -167, -52], "900 K": [-606, -408, -216, -72]}, "seebeck_coefficient_by_axis_microvolt_per_K": {"a": {"300 K": [-509, -312, -133, -37], "600 K": [-602, -404, -214, -69], "900 K": [-656, -458, -265, -97]}, "c": {"300 K": [-499, -306, -155, -12], "600 K": [-599, -402, -210, -32], "900 K": [-636, -438, -240, -54]}}, "conductivity_over_relaxation_time_1e18_per_ohm_m_s": {"300 K": [0.059, 0.59, 5.8, 55], "600 K": [0.058, 0.58, 5.8, 54], "900 K": [0.057, 0.57, 5.7, 53]}, "conductivity_over_relaxation_time_by_axis_1e18_per_ohm_m_s": {"a": {"300 K": [0.081, 0.81, 8.1, 78], "600 K": [0.08, 0.8, 8.0, 77], "900 K": [0.079, 0.79, 7.9, 76]}, "c": {"300 K": [0.013, 0.13, 1.3, 9.4], "600 K": [0.013, 0.13, 1.3, 9.0], "900 K": [0.012, 0.12, 1.2, 8.3]}}, "fermi_level_above_the_conduction_band_bottom_eV": {"300 K": [-0.09, -0.03, 0.06, 0.3], "600 K": [-0.23, -0.11, 0.03, 0.29], "900 K": [-0.4, -0.22, -0.02, 0.28]}, "conductivity_mass_in_electron_masses": {"300 K": [0.48, 0.48, 0.48, 0.51], "600 K": [0.49, 0.49, 0.49, 0.52], "900 K": [0.5, 0.5, 0.5, 0.53]}, "seebeck_mass_in_electron_masses": {"300 K": [1.1, 1.1, 1.1, 1.2], "600 K": [1.2, 1.2, 1.2, 1.2], "900 K": [1.2, 1.2, 1.2, 1.1]}, "highest_power_factor_over_relaxation_time_1e10_W_per_m_K2_s": {"300 K": 11, "600 K": 32, "900 K": 54}, "doping_at_that_power_factor_per_cm3": {"300 K": 1e+20, "600 K": 3e+20, "900 K": 5e+20}, "seebeck_coefficient_at_that_power_factor_microvolt_per_K": {"300 K": -114, "600 K": -130, "900 K": -146}, "gap_of_these_bands_eV": 2.88}, "ground_state": {"method": "r²SCAN", "program": "dft", "energy_above_hull_meV_per_atom": 0, "magnetic_order": "none"}, "notes_on_the_results": {"notes": ["The bands are r²SCAN's, corrected by a fit to HSE06's own levels at 38 k-points. Near the edges the fit misses a point that is left out of it by about 1 meV, on average.", "The bands have a gap of 2.88 eV, against a gap of 2.35 eV in r²SCAN with spin–orbit coupling.", "The sums count the calculated bands' states within 1.2 eV of the band edges, with BoltzTraP2's limit on the Fermi function's argument (fd._FD_XMAX) set to 60. For the second set, our script finds the mean squared velocity at each energy in bins of 0.005 meV, on up to eight randomly shifted k-meshes.", "BoltzTraP2 interpolated the bands from 706 k-points that symmetry leaves distinct, and misses further points near the edges by about 2 meV. The crystal's lattice planes lie up to 27.7 Å apart, so each k-point near a band edge was put on a line of 16 across the zone, at right angles to those planes. As a check, the sums were repeated with lines of half as many, and with a Fourier series that is smoother from one line to the next, each time with other random shifts. That changes the given tables of Seebeck coefficients and conductivities by 4% or less, with a coefficient's size taken as at least 86 μV/K and at most 500."]}, "run_times": {"this_property": ["r²SCAN+SOC single point with band energies, 5 runs (22 atoms, 64 k-points): from 9 s (bands at 3 k-points) to 43 s (bands at 78 k-points) on 16 vCPUs (AMD EPYC), summing to 2.0 min.", "Gaussian-process model of a hybrid's correction to the bands, 3 runs: 1 s each on 4 vCPUs (Intel Xeon), summing to 3 s.", "HSE06+SOC single point with band energies, 2 runs (22 atoms, 49 k-points, light settings): 5.5 min (bands at 12 k-points) and 7.7 min (bands at 18 k-points) on 16 vCPUs (AMD EPYC).", "r²SCAN+SOC single point with band energies, 4 runs (22 atoms, 64 k-points, bands at 145 k-points): 61 s to 3.2 min each on 16 vCPUs (Intel Xeon), summing to 7.8 min.", "BoltzTraP2, band interpolation and Boltzmann transport, 3 runs (22 atoms, 54 bands): from 1.8 min (362 irreducible k-points) to 5.5 min (706 irreducible k-points) on 4 vCPUs (Intel Xeon), summing to 12 min.", "Together these used 6.9 vCPU-hours."]}}